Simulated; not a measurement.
{"formula": "Cu(C4O4)(C6H6ON2)2·2H2O", "space_group": "P-1", "property": "a calculation that gave no result", "of": {"calculation": "magnetocrystalline anisotropy", "settings": {"functional": "r2SCAN", "self-consistent": false}}, "method": {"name": "magnetocrystalline anisotropy, for the crystal as relaxed in r²SCAN+rVV10", "program": "dft"}, "notes": ["The remaining notes are on the crystal's structure and ground state.", "r²SCAN binds monovalent Cu in oxides too weakly against divalent Cu and the metal, by about 0.1 eV for each Cu atom in our test against measurement. So it makes Cu₂O unstable against CuO and Cu, though the real one is stable.", "Without a U, the gap in r²SCAN+rVV10 of a compound with moments on an open d shell can be several times too narrow.", "r²SCAN+rVV10 can choose the wrong magnetic order, or give one to a crystal that really has none."], "caution": "The crystal's structure or ground state is in some doubt; see the notes after the results.", "structure": {"cell": {"a": 6.96, "b": 7.641, "c": 8.053, "alpha": 108.88, "beta": 90.78, "gamma": 93.39}, "sites": [["N", "2i", 0.0534, 0.1751, 0.8724], ["N", "2i", 0.3349, 0.46, 0.246], ["H", "2i", -0.0027, 0.2673, 0.4963], ["H", "2i", 0.0996, 0.9656, 0.3558], ["H", "2i", 0.2118, 0.5469, 0.6658], ["H", "2i", 0.3159, 0.5813, 0.9693], ["H", "2i", 0.3699, 0.8389, 0.8163], ["H", "2i", 0.3758, 0.4534, 0.3648], ["H", "2i", 0.385, 0.879, 0.023], ["H", "2i", 0.3776, 0.5793, 0.2187], ["Cu", "1a", 0, 0, 0], ["C", "2i", 0.0059, 0.8436, 0.2906], ["C", "2i", 0.0482, 0.287, 0.6293], ["C", "2i", 0.1672, 0.3243, 0.9639], ["C", "2i", 0.1663, 0.4412, 0.7228], ["C", "2i", 0.2186, 0.3249, 0.1439], ["C", "2i", 0.2265, 0.4605, 0.8934], ["C", "2i", 0.47, 0.8874, 0.544], ["C", "2i", 0.4786, 0.9131, 0.3707], ["O", "2i", 0.1477, 0.1949, 0.193], ["O", "2i", 0.3025, 0.8856, 0.9267], ["O", "2i", 0.433, 0.7515, 0.5952], ["O", "2i", 0.4496, 0.8069, 0.2162]], "relaxed_in": "r²SCAN+rVV10", "starting_structure": "a measured one from the Crystallography Open Database"}, "ground_state": {"method": "r²SCAN+rVV10", "program": "dft", "energy_above_hull_meV_per_atom": 219, "magnetic_order": "ferromagnetic", "kind_of_order_is_decided_in_this_method": false}, "notes_on_the_results": {"notes": ["The anisotropy is not settled, since second variation couldn't be solved, and self-consistent runs alone aren't made for an order of so low a symmetry. The finest k-mesh has 36 points, with a smearing of 0.05 eV.", "The remaining notes are on the crystal's structure and ground state.", "The magnetic order is undecided, since the lowest states are too close to rank with confidence."]}, "run_times": {"this_calculation": ["r²SCAN single point with force-theorem magnetic anisotropy, stopped by an error (45 atoms, 36 k-points, spin-polarised): 71 s on 16 vCPUs (AMD EPYC).", "r²SCAN single point (45 atoms, 36 k-points, spin-polarised): 44 s on 16 vCPUs (AMD EPYC).", "pymatgen, Ewald sums of magnetic dipoles: 1 s on 4 vCPUs (AMD EPYC).", "Together these used 31 vCPU-minutes."]}}